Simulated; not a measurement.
{"formula": "KHSeO3", "space_group": "P-1", "property": "spin–orbit splittings at the band edges", "method": {"name": "r²SCAN with spin–orbit coupling", "program": "dft", "known_error": "In our tests on 11 semiconductors with no atom heavier than tellurium, r²SCAN's split-off energies were typically 5% under the measured ones (in Carrier and Wei, arXiv:cond-mat/0403409), while its gaps are usually too narrow, and its spin splittings have had only one test against measurement (Sakano et al., arXiv:1205.3005)."}, "notes": ["The bands, and so the gap, were made self-consistent with spin–orbit coupling, with no atom moved.", "The crystal has an inversion, which with time reversal keeps every level twofold, so no band's spins are split.", "Coordinates of k are in the reciprocal axes of the conventional cell.", "The remaining notes are on the crystal's structure and ground state.", "The gap in r²SCAN is typically 20 to 30% too narrow, by our tests."], "structure": {"cell": {"a": 5.001, "b": 5.723, "c": 6.697, "alpha": 109.57, "beta": 107.19, "gamma": 91.27}, "sites": [["K", "2i", 0.1401, 0.3606, 0.2755], ["H", "2i", 0.2391, 0.8992, 0.4524], ["Se", "2i", 0.4439, 0.1764, 0.8251], ["O", "2i", 0.2226, 0.8471, 0.1795], ["O", "2i", 0.2625, 0.8876, 0.602], ["O", "2i", 0.3449, 0.3955, 0.7177]], "relaxed_in": "r²SCAN", "starting_structure": "a calculated one from the Materials Project"}, "values": {"r²SCAN_gap_without_the_coupling_eV": 4.79, "r²SCAN_gap_with_the_coupling_eV": 4.79, "valence_top_at": "near k = (−0.29, 0.46, 0.1)", "conduction_bottom_at": "near k = (0.42, 0.15, −0.02)", "valence_spin_splitting_meV": 0, "valence_spin_splitting_coefficient_α_eV_Å": 0, "conduction_spin_splitting_meV": 0, "conduction_spin_splitting_coefficient_α_eV_Å": 0}, "ground_state": {"method": "r²SCAN", "program": "dft", "energy_above_hull_meV_per_atom": 0, "magnetic_order": "none"}, "notes_on_the_results": {"notes": ["Without the coupling, neither edge is a threefold level that lies clear of the other bands, so no split-off energy is given."]}, "run_times": {"this_property": ["r²SCAN+SOC single point with band energies (12 atoms, 60 k-points, with a search for the band edges over many further k-points): 9 s on 16 vCPUs (AMD EPYC)."]}}